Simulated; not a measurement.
{"formula": "InTaO4", "space_group": "P2/c", "property": "quasiparticle band gap", "method": {"name": "G₀W₀ from r²SCAN, without phonons or spin–orbit coupling, but for the values that name the coupling", "program": "dft", "known_error": "In our tests on 47 oxides of early transition metals, G₀W₀ from r²SCAN was nearly always too wide: by 0.3 eV on average against ten band gaps, and by 1.2 against 37 edges of absorption. With Ti, V or Cr that is probably partly because our basis is incomplete."}, "notes": ["For the gap with spin–orbit coupling, each band edge is moved as the coupling moves it in r²SCAN.", "Excitons absorb light below this gap: by some tens of meV in a covalent semiconductor, by up to several tenths of an eV in an oxide, and by 1 to 4 eV where molecular ions or separate groups, such as NO₂⁻ or VO₄³⁻, hold them.", "The DFT code gives the quasiparticle levels, and our own scripts extrapolate them in plane waves and k-points and interpolate them onto a denser mesh of k-points.", "Coordinates of k are in the reciprocal axes of the conventional cell."], "structure": {"cell": {"a": 4.843, "b": 5.799, "c": 5.168, "beta": 91.31}, "sites": [["In", "2e", 0, 0.1772, 0.25], ["Ta", "2f", 0.5, 0.6733, 0.25], ["O", "4g", 0.2404, 0.1202, 0.5994], ["O", "4g", 0.2856, 0.3969, 0.0633]], "relaxed_in": "r²SCAN", "starting_structure": "a measured one from the Crystallography Open Database"}, "values": {"band_gap_eV": 5.71, "gap_type": "indirect", "valence_top_at": "near k = (0.33, 0, −0.26)", "conduction_bottom_at": "near k = (0.13, 0, 0.45)", "least_direct_gap_eV": 5.91, "least_direct_gap_at": "near k = (0.09, 0, 0.4)", "numerical_error_eV": 0.08, "quasiparticle_weight_at_valence_top": 0.77, "quasiparticle_weight_at_conduction_bottom": 0.82, "gap_between_the_same_states_in_r²SCAN_eV": 4.26, "gap_between_the_same_states_with_bare_exchange_eV": 14.3, "band_gap_with_spin_orbit_eV": 5.7, "least_direct_gap_with_spin_orbit_eV": 5.9}, "ground_state": {"method": "r²SCAN", "program": "dft", "energy_above_hull_meV_per_atom": 0, "band_gap_eV": 4.26, "band_gap_with_spin_orbit_eV": 4.25, "magnetic_order": "none"}, "notes_on_the_results": {"notes": ["On 32 k-points, with the screening and the empty bands cut off at 100 eV, G₀W₀'s gap is an unconverged 5.42 eV. Extrapolating the mesh, from 16 and 32 points, changes that by 0.00 eV. Extrapolating the basis, by runs with harder PAW files and cutoffs of up to 260 eV on a coarser mesh, and by a remainder that is fitted to higher cutoffs in small cells, changes it by +0.29 eV. An edge lies between the mesh's points, where the correction is interpolated. The numerical error is about ±0.08 eV, mostly from the basis.", "Spin–orbit coupling changes r²SCAN's gap by under 0.02 eV."]}, "run_times": {"this_property": ["G₀W₀@r²SCAN quasiparticle energies with their ground state, 5 runs (12 atoms): from 18 s (4 k-points, 379 bands, 100 eV screening cutoff) to 5.7 min (4 k-points, 770 bands, 165 eV screening cutoff) on 4 vCPUs, summing to 19 min.", "G₀W₀@r²SCAN quasiparticle energies with their ground state (12 atoms, 4 k-points, 1,453 bands, 260 eV screening cutoff): 3.6 min on 16 vCPUs (AMD EPYC).", "r²SCAN single point with band energies, 2 runs (12 atoms, 72 k-points): 5 s (bands at 9 k-points) and 11 s (bands at 5 k-points) on 4 vCPUs (Intel Xeon).", "r²SCAN+SOC single point with band energies (12 atoms, 72 k-points, with a search for the band edges): 1.9 min on 16 vCPUs (AMD EPYC).", "Together these used 2.8 vCPU-hours."]}}